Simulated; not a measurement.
{"formula": "PbZrO3", "space_group": "Pbam", "property": "a dopant's or impurity's charge states, levels and formation energy", "of": {"defect": "Ta on Zr's site"}, "series": ["Guests on Zr's site in PbZrO3 (Pbam)", "Ta on Zr's site in different crystals"], "results": {"r²SCAN": {"method": {"name": "r²SCAN supercell at one k-point, searched from several starting structures in PBEsol, corrected for its size, and set against HSE06's band edges, with the energies of the states that are stable or nearly so from a larger supercell of 160 atoms", "program": "VASP 6.6.1 for the supercells and the alignment of the band edges, and our DFT code for the host's permittivities, gap in HSE06 and competing phases, with our own scripts for the search, the relaxations and the size correction", "known_error": "As it's run here, against 33 measured levels of 4d and 5d metals on a site (21 in Si or Ge), this method was 0.18 eV off on average, or 14% of the gap (35% at worst), and mostly too high, where guessing mid-gap is 26% off. Any that it didn't find in the gap (5) count as at its edge. That passed our mark. As it's run here, 16 levels of single donors were 0.12 eV from measured ones on average, or 39% of their mean depth. It gave no value for 4 more, which may be the harder ones. The tests of the method as it's run here weren't blind: the calculation, and our rules for which values count, were refined after results on those cases had been seen, though nothing was fitted to them. With earlier builds and no larger supercell, a blind test missed our pass mark on 20 donors, whose depths were 0.15 eV from measured ones on average (75% of the mean depth). Formation energies were checked only for 8 interstitial 3d metals in Si, and were 0.43 eV (16%) from measured ones on average, and mostly too low.", "formation_energies": "They are VASP's, all lowered by 0.10 eV, which is our DFT code's difference from it on single points at a charge of +1, each with its own elements. That is because VASP's PAW files here are lighter."}, "values": {"host_band_gap_in_HSE06_eV": 3.85, "stable_charges": null, "transition_levels": [{"charges": "+1/-3", "above_valence_band_eV": null, "below_conduction_band_eV": null}, {"charges": "-3/-4", "above_valence_band_eV": null, "below_conduction_band_eV": null}], "formation_energy_with_fermi_level_at_valence_band_top_eV": {"+1": -2.2, "-1": 5.38, "-2": 9.2, "-3": null, "-4": null}, "formation_energy_with_fermi_level_in_mid_gap_eV": -0.27, "growth_for_these_energies": {"favours_the_defect": "most", "chemical_potentials_from_elements_at_0_K_eV": {"Ta": -5.25, "Zr": -6.26}, "in_equilibrium_with": ["the phases into which the crystal would decompose, in its place", "elemental Pb", "solid PbO from the Materials Project", "solid Pb₄Zr₂Ta₂O₁₃ (structure by analogy)", "solid ZrO₂ from the Materials Project"]}, "unpaired_electrons": {"+1": 0, "-3": 0, "-4": 1}}, "bader_charges": {"method": "Bader's partition of r²SCAN's density in our DFT code, on VASP's structures and spins, in units of e. They are usually much smaller than formal charges.", "by_the_cell's_charge": {"+1": {"guest": 3.02, "atom_that_it_replaces": 2.67, "nearest_neighbours": [{"element": "O", "count": 6, "mean_charge": -1.32, "in_the_perfect_crystal": -1.35}]}, "−4": {"guest": 2.68, "atom_that_it_replaces": 2.67, "nearest_neighbours": [{"element": "O", "count": 6, "mean_charge": -1.34, "in_the_perfect_crystal": -1.35}]}}}, "second_code": {"method": "Our DFT code repeated the stable states in r²SCAN as single points on VASP's structures and spins, with its own PAW files and its own energies of the elements. It then searched each for a lower electronic state, with the spin free and the atoms held. The structures, the band edges, any change in a larger supercell and any hydrogen-like estimate are taken from the first calculation, so those aren't checked.", "formation_energy_from_the_elements_in_mid_gap": {"VASP_eV": 0.83, "dft_eV": 0.73, "difference_as_percent": -11.8}, "search_by_charge": {"+1": "It found no state more than 0.05 eV lower.", "−4": "It found no state more than 0.05 eV lower."}}}, "HSE06": {"method": {"name": "HSE06 supercell at one k-point, with the atoms relaxed from where r²SCAN left them after a search in PBEsol, and corrected for its size, with r²SCAN's changes of energy in a larger supercell of 160 atoms", "program": "Our DFT code, after the semilocal runs in VASP 6.6.1, with our own scripts for the search, the relaxations and the size correction", "known_error": "As it's run here, against 33 measured levels of 4d and 5d metals on a site (21 in Si or Ge), this method was 0.12 eV off on average, or 10% of the gap (32% at worst), and mostly too high, where guessing mid-gap is 26% off. Any that it didn't find in the gap (6) count as at its edge. That passed our mark. As it's run here, 19 levels of single donors were 0.10 eV from measured ones on average, or 32% of their mean depth. It gave no value for 1 more, which may be the harder ones. The tests of the method as it's run here weren't blind: the calculation, and our rules for which values count, were refined after results on those cases had been seen, though nothing was fitted to them. With an earlier build of VASP, no larger supercell and the atoms held, a blind test missed our pass mark on 20 donors, whose depths were 0.13 eV from measured ones on average (59% of the mean depth)."}, "values": {"host_band_gap_eV": 3.93, "stable_charges": null, "transition_levels": [{"charges": "+1/-4", "above_valence_band_eV": null, "below_conduction_band_eV": null}]}}, "DD-RSH-CAM": {"method": {"name": "DD-RSH-CAM supercell at one k-point, with the atoms relaxed from where r²SCAN left them after a search in PBEsol, and corrected for its size, with r²SCAN's changes of energy in a larger supercell of 160 atoms", "program": "Our DFT code, after the semilocal runs in VASP 6.6.1, with our own scripts for the search, the relaxations and the size correction", "known_error": "As it's run here, against 31 measured levels of 4d and 5d metals on a site (21 in Si or Ge), this method was 0.17 eV off on average, or 13% of the gap (32% at worst), and mostly too high, where guessing mid-gap is 25% off. Any that it didn't find in the gap (6) count as at its edge. That passed our mark. It gave no value for 2 more. As it's run here, 20 levels of single donors were 0.15 eV from measured ones on average, or 50% of their mean depth, and mostly too deep. The tests of the method as it's run here weren't blind: the calculation, and our rules for which values count, were refined after results on those cases had been seen, though nothing was fitted to them. With an earlier build of VASP, no larger supercell and the atoms held, a blind test missed our pass mark on 17 donors, whose depths were 0.19 eV from measured ones on average (79% of the mean depth)."}, "values": {"stable_charges": null, "transition_levels": null}}}, "agreement": "No functional gave this defect settled charges or levels, so there are none to compare.", "formation_energy_from_the_elements_in_mid_gap": {"about": "The guest comes from its element at 0 K, and any atom that it replaces returns to its own, so no compound limits their chemical potentials. The Fermi level is in the middle of HSE06's gap, and each method has its own lowest charge there. The elements have r²SCAN's structures and magnetic orders in each method, but for weak moments and moves worth under 0.05 eV, and any change that r²SCAN found in a larger supercell is added in each. Unless it's noted otherwise, the r²SCAN and rev-vdW-DF2 values are VASP's, shifted by our DFT code's difference from it on single points in r²SCAN. The HSE06 value comes from the same code and supercells as its levels, with no dispersion forces. The rev-vdW-DF2 value comes from single points in VASP on r²SCAN's structures and spins, at each charge within 0.5 eV of the lowest in r²SCAN. HSE06's and rev-vdW-DF2's formation energies haven't been checked against measurements. HSE06's value rests on elemental Ta and Zr, and a hybrid is poorly suited to a metal with partly filled d bands.", "r²SCAN": {"program": "VASP, shifted towards our DFT code", "charge": 1, "energy_eV": 0.73}, "HSE06": {"program": "our DFT code", "charge": 1, "energy_eV": 0.79, "by_charge_with_fermi_level_at_valence_band_top_eV": {"+1": -1.18}}, "rev-vdW-DF2": {"program": "VASP, shifted towards our DFT code", "charge": 1, "energy_eV": 0.78}, "agreement": {"on_the_sign": "they agree", "spread_eV": 0.06, "spread_as_percent_of_the_mean_size": 8}}, "explaining_quantities": {"about": "These are for the first supercell, and the charges that came out stable, except those whose energy is only an estimate. Each functional relaxes from the last one's structure, and stops once it's predicted to gain under 8 meV more (16 in r²SCAN, after its first step), so distances may be a few hundredths of an Å off its own minimum, or still the last one's. One k-point can split bonds that should be equal, by as much as 6% for a soft centre in a narrow gap, and so a splitting of that size doesn't show a real distortion. A guest's move off its site may be false too. Orbitals are Kohn–Sham ones at the supercell's one k-point, which misses the band edges, and count from that functional's own valence-band top with no correction for the cell's charge, so they aren't transition levels. The nearest atoms needn't all be bonded.", "host_band_edges_on_r²SCAN's_structure_with_the_mean_potentials_aligned": {"r²SCAN": {"valence_band_top_eV": 0.0, "conduction_band_bottom_eV": 3.27}, "HSE06": {"valence_band_top_eV": -0.44, "conduction_band_bottom_eV": 3.41}}, "host_static_permittivity_in_r²SCAN_principal_values": [45.6, 101.4, 156.6], "r²SCAN": {"moments_and_shares": "within VASP's atomic spheres", "nearest_atoms_of_the_replaced_atom_Å": {"O": [2.05, 2.06, 2.1, 2.11, 2.16, 2.21]}, "by_charge": {"+1": {"is_settled": false, "nearest_atoms_Å": {"O": [1.94, 1.95, 1.99, 2.02, 2.05, 2.13]}, "guest_off_its_site_Å": 0.01, "largest_move_of_a_host_atom_Å": 0.13, "the_cell's_moment_μB": 0, "highest_filled_orbital": {"eV": -0.28, "percent_on_the_guest": 0}, "lowest_empty_orbital": {"eV": 3.74, "percent_on_the_guest": 34}}, "-4": {"is_settled": false, "nearest_atoms_Å": {"O": [1.98, 2.01, 2.05, 2.09, 2.13, 2.16]}, "guest_off_its_site_Å": 0.2, "largest_move_of_a_host_atom_Å": 1.15, "the_cell's_moment_μB": 1, "moment_on_the_guest_μB": 0.11, "highest_filled_orbital": {"eV": 2.49, "percent_on_the_guest": 17}, "lowest_empty_orbital": {"eV": 3.06, "percent_on_the_guest": 13}}}}, "HSE06": {"moments_and_shares": "Hirshfeld's and Voronoi's, in our DFT code", "nearest_atoms_of_the_replaced_atom_Å": {"O": [2.03, 2.05, 2.09, 2.11, 2.16, 2.22]}, "by_charge": {"+1": {"is_settled": false, "nearest_atoms_Å": {"O": [1.93, 1.94, 1.98, 2.02, 2.05, 2.15]}, "guest_off_its_site_Å": 0.02, "largest_move_of_a_host_atom_Å": 0.13, "the_cell's_moment_μB": 0, "highest_filled_orbital": {"eV": -0.34, "percent_on_the_guest": 0}, "lowest_empty_orbital": {"eV": 4.49, "percent_on_the_guest": 7}}, "-4": {"is_settled": false, "nearest_atoms_Å": {"O": [1.96, 2.01, 2.06, 2.07, 2.14, 2.16]}, "guest_off_its_site_Å": 0.21, "largest_move_of_a_host_atom_Å": 1.14, "the_cell's_moment_μB": 1, "moment_on_the_guest_μB": 0.14, "highest_filled_orbital": {"eV": 2.81, "percent_on_the_guest": 11}, "lowest_empty_orbital": {"eV": 3.69, "percent_on_the_guest": 8}}}}, "DD-RSH-CAM": {"moments_and_shares": "Hirshfeld's and Voronoi's, in our DFT code", "nearest_atoms_of_the_replaced_atom_Å": {"O": [2.01, 2.05, 2.09, 2.1, 2.13, 2.25]}, "by_charge": {"+1": {"is_settled": false, "nearest_atoms_Å": {"O": [1.91, 1.94, 1.98, 2.01, 2.02, 2.19]}, "guest_off_its_site_Å": 0.02, "largest_move_of_a_host_atom_Å": 0.14, "the_cell's_moment_μB": 0, "highest_filled_orbital": {"eV": -0.44, "percent_on_the_guest": 0}, "lowest_empty_orbital": {"eV": 4.96, "percent_on_the_guest": 1}}, "0": {"is_settled": false, "nearest_atoms_Å": {"O": [1.94, 1.96, 1.98, 1.99, 2.02, 2.12]}, "guest_off_its_site_Å": 0.06, "largest_move_of_a_host_atom_Å": 0.61, "the_cell's_moment_μB": 1, "moment_on_the_guest_μB": 0.01, "highest_filled_orbital": {"eV": 3.13, "percent_on_the_guest": 0}, "lowest_empty_orbital": {"eV": 4.79, "percent_on_the_guest": 1}}, "-3": {"is_settled": false, "nearest_atoms_Å": {"O": [1.97, 2.05, 2.1, 2.1, 2.12, 2.29]}, "guest_off_its_site_Å": 0.37, "largest_move_of_a_host_atom_Å": 0.94, "the_cell's_moment_μB": 0, "highest_filled_orbital": {"eV": 2.92, "percent_on_the_guest": 21}, "lowest_empty_orbital": {"eV": 4.87, "percent_on_the_guest": 9}}, "-4": {"is_settled": false, "nearest_atoms_Å": {"O": [1.94, 2.02, 2.06, 2.07, 2.08, 2.1]}, "guest_off_its_site_Å": 0.18, "largest_move_of_a_host_atom_Å": 1.13, "the_cell's_moment_μB": 1, "moment_on_the_guest_μB": 0.15, "highest_filled_orbital": {"eV": 3.01, "percent_on_the_guest": 9}, "lowest_empty_orbital": {"eV": 4.33, "percent_on_the_guest": 9}}}}}, "structure": {"host": {"relaxed_in": "r²SCAN", "relaxed_by": "our DFT code", "cell": {"a": 5.916, "b": 11.826, "c": 8.22}, "sites": [["Pb", "4g", 0.2027, 0.1301, 0], ["Pb", "4h", 0.1936, 0.1242, 0.5], ["Zr", "8i", 0.2397, 0.3762, 0.2504], ["O", "4e", 0, 0, 0.2963], ["O", "4f", 0, 0.5, 0.2687], ["O", "4g", 0.1987, 0.9032, 0], ["O", "4h", 0.2235, 0.8446, 0.5], ["O", "8i", 0.0328, 0.2382, 0.2205]], "starting_structure": "a measured one from the Crystallography Open Database"}, "defect_in_r²SCAN": {"supercell_vectors_Å": [[-5.916, 0.0, 8.22], [5.916, 0.0, 8.22], [0.0, 11.826, 0.0]], "the_16_nearest_atoms_from_the_guest_by_charge_Å": {"+1, not settled": [["O", -1.38, 1.37, 0.09], ["O", -1.2, -1.52, -0.23], ["O", 0.13, -0.32, 1.96], ["O", 0.3, 0.26, -1.98], ["O", 1.47, 1.4, 0.3], ["O", 1.65, -1.34, -0.2], ["Pb", 2.71, -0.01, 2.07], ["Pb", 2.75, -0.06, -2.05], ["Pb", -0.21, -2.91, -2.07], ["Pb", 0.38, 2.94, 2.08], ["Pb", 0.33, 3.01, -2.07], ["Pb", -0.28, -3.02, 2.06], ["Pb", -3.18, -0.09, -2.07], ["Pb", -3.24, -0.02, 2.06], ["Zr", -2.86, 2.91, -0.01], ["Zr", -0.01, 0.0, 4.09]], "-4, not settled": [["O", -0.53, -0.06, 1.9], ["O", 0.22, 0.21, -1.98], ["O", 0.74, -1.92, -0.05], ["O", -1.65, -1.2, -0.45], ["O", 1.19, 1.77, 0.07], ["O", -1.41, 1.62, -0.23], ["Pb", 2.68, 0.1, 1.55], ["Pb", 2.85, 0.02, -1.63], ["Pb", 0.09, 2.93, -1.77], ["Pb", -0.43, -2.76, -2.04], ["Pb", -0.38, -2.9, 1.96], ["Pb", -3.21, 0.07, -1.87], ["Pb", 0.31, 3.22, 1.99], ["Pb", -3.3, 0.01, 2.04], ["Zr", 2.74, -2.76, -0.14], ["Zr", -0.07, 0.12, 3.98]]}}}, "notes": {"on all the methods": ["The perfect crystal gains by a distortion that a defect or a carrier set off in another calculation, so it is probably unstable at 0 K. These numbers count from the undistorted form, and a state whose cell has taken up that distortion comes out too low.", "Charges from +1 to −4 were calculated, in a supercell of 80 atoms whose images lie 10.1 Å apart. There, at one mean-value k-point, away from Γ, VASP relaxed 139 defect structures with PBEsol, and then, with r²SCAN, the best at each charge that the defect held. A relaxation stops, often at its first step in the second functional, once it is predicted to gain under 4 meV more in the first or 8 meV in the second (16 after its first step), and that gain is counted. One that runs out of steps may have up to 50 meV left. The size correction (after Kumagai and Oba) uses a static permittivity of 46 to 157 by axis. Of the structures in PBEsol, 64 began from random distortions, at charges of +1, 0, −1, −2, −3 and −4, and six of these came to no usable end. Where PBEsol left other forms near the best there, the lowest few were relaxed in r²SCAN too. Last, six in PBEsol began from the best structure of a nearby charge. That stage found no clearly lower state that is counted. Since the first supercell's size can decide between close structures, three more of them, at charges of −2 and −4, were relaxed in r²SCAN in a larger one too. No clearly lower state came of that.", "Every value leaves out spin–orbit coupling, which in r²SCAN narrows the host's gap by 0.29 eV (9%). It is strong in the 5d shell of Ta, so any level or spin that involves that shell is less sure.", "The host was relaxed with its symmetry kept. On a coarser k-mesh that both codes took, VASP's gap with the supercell's PAW files differs from our DFT code's in HSE06 by +0.016 eV (+0.4%), and in DD-RSH-CAM by +0.048 eV (+1.1%). The conduction-band bottom is set by our DFT code's gap, so depths below it from VASP's cells would change by as much against VASP's own.", "DD-RSH-CAM's share of exact exchange comes from the electronic permittivity in r²SCAN, and wasn't made self-consistent. Fitted to the screening in the random-phase approximation on r²SCAN's bands, its inverse range is 1.36 Å⁻¹.", "The search can still miss a lower structure. In 91 settled defects of a random sample, twelve further random starting structures at each charge that they held lowered the least energy at some Fermi level by over 0.1 eV in 11, in r²SCAN's first supercell. The median of those falls was 0.4 eV (17% of the gap), and the largest 1.9 eV. Counting unstable charges too, 27 of 424 states fell by over 0.1 eV. This record's values include no such further random structures.", "To scale any error here, 0.1 eV is 2.6% of this crystal's gap in HSE06. The tests and other runs of ours that the methods' notes cite mostly used earlier builds of the programs."], "on r²SCAN": ["Aligned by the mean electrostatic potential, HSE06's valence-band top lies 0.45 eV below r²SCAN's, and its conduction-band bottom 0.14 eV above r²SCAN's, whose gap is 3.27 eV with the supercell's settings. Unless it is said below, a deep level stays put while those edges move, so its depth changes by that edge's shift.", "With r²SCAN, VASP also relaxed the states that are stable or nearly so in a larger supercell, of 160 atoms whose images lie 14.4 Å apart, and corrected them likewise. That changed their energies by −0.01 eV at +1, 0.00 eV at 0 with the electron trapped, +0.15 eV at −1, +0.20 eV at −2, +0.33 eV at −3 and −0.15 eV at −4. One more state was run in that cell, but at a charge of 0, a carrier that was held in the first cell didn't stay localised there by our test, which can be too strict, so its energy is less sure. The results include those changes, while the structures and the relaxation that follows a capture are the first cell's. Any other charge takes the change of the nearest one that was repeated without a trapped carrier. Counting from the valence-band top, the first cell alone gave (+1/−3) at 3.67 eV. Not all of that is settled.", "At a charge of +1, it has 6 O at 1.94 to 2.13 Å, where Zr had 6 O at 2.04 to 2.21 Å. At a charge of −4, with one unpaired electron and 61% of the atoms' spin on two Pb, one Ta and one Zr, it has 6 O at 1.98 to 2.16 Å, where Zr had 6 O at 2.04 to 2.21 Å, and 2 O atoms have moved 0.9 to 1.2 Å off their sites.", "At a charge of −1 it or the atoms near it can rearrange, but the best such structure that was found misses being stable by 0.15 eV where it comes nearest: it has 6 O at 1.94 to 2.12 Å, where Zr had 6 O at 2.04 to 2.21 Å, and one O atom has moved 1.1 Å off its site.", "These energies put the crystal 34 meV per atom above its competing phases of other formulas, so it is taken as level with them, which narrows the chemical potentials' range or fixes them.", "The following capture's numbers are only for information, and aren't settled, since the energy of one of its two charges isn't. At a charge of −4 the defect can capture a hole from the valence-band top, which frees 3.55 eV. The atoms then move, by 23.4 amu^½ Å in mass-weighted distance, and give 1.28 eV to phonons, so the emission peaks at 2.27 eV. Of that relaxation, 0.24 eV is the correction for the cell's size, mostly for the ions' polarisation beyond it. The motion and its forces are only those within the cell. By the forces that set off that motion, the phonons' mean energy is 25 meV, and so the Huang–Rhys factor is 50. That makes the band 0.42 eV wide at half its height in the cold, and 0.63 eV at 300 K. The two states' parabolas cross 1.0 eV up, which is the classical barrier to capture without light. Any error in HSE06's gap passes into these energies. This capture is at the level (−3/−4), 3.55 eV above the valence-band top and 0.31 eV below the conduction-band bottom. That isn't among the levels above, since the state at a charge of −3 misses being stable by 0.17 eV where it comes nearest. In that state, it has 6 O at 1.99 to 2.22 Å, where Zr had 6 O at 2.04 to 2.21 Å, and lies 0.3 Å off the site, and one O atom has moved 0.9 Å off its site.", "At a charge of −3 and −4 at least one starting structure didn't settle, or moved atoms too far out for this cell, and is left out. Where Ta has a partly filled d or f shell, its levels are less sure, since r²SCAN misplaces such a shell. At a charge of −4 the search's last stage found a form 0.5 eV lower in PBEsol. It isn't counted, since it moved atoms too far out for this cell, may have distorted the crystal as a whole, or didn't settle in r²SCAN, so such a state isn't ruled out, and the energy and levels at that charge may be off by as much. The search stops at a charge of −4, though the defect may have room for more electrons. So a level may be missing, and the formation energy too high where the Fermi level is high. Runs beyond it were made, but some didn't settle or moved atoms too far out for this cell.", "The closed shell at a charge of −3 came out unstable beside a stable open one, from whose structure it may not have been started. So a lower form or spin of it may have been missed, and its energy and levels aren't settled. At a charge of −4 a lower form was found that couldn't be counted, so its energy and levels aren't settled.", "These numbers aren't settled, and are only for information. The charges that came out stable are +1 and −4. With the Fermi level at the valence-band top, the formation energy came out at 12.82 eV at a charge of −3 and 16.37 eV at −4. Counted from the valence-band top, the runs put the level (+1/−4) at 3.71 eV.", "With the Fermi level at the valence-band top, the formation energy is 1.54 eV at a charge of 0. By these runs that charge is never stable.", "O₂ is taken as no richer than at 1000 K and 1 bar, and all else is at 0 K. With the Fermi level less than 2.20 eV above the valence-band top its energy is below zero, so it would form until it had pushed the Fermi level back.", "In such a compound of Pb, HSE06's gap may be too wide as well as too narrow, and the levels' depths err with it. The edges' error also passes into the formation energies of charged states, and of those with a shallow or localised carrier.", "The chemical potentials rest on energies at 0 K in r²SCAN, by our DFT code, of the elements, the host and any competing phases, each relaxed within its symmetry and searched for lower magnetic states in small cells. Those phases were picked from lists of known and predicted crystals by earlier calculations and learned potentials' estimates, so one may have been missed. Unmeasured cells that seem to be only the host with a little of the guest weren't counted.", "The potentials depend on a compound of which our lists have no measured structure. If it isn't really so stable, the defect would usually cost less.", "Only the nearest neighbours are listed, so longer bonds may be left out."], "on HSE06": ["Our DFT code then relaxed the perfect cell and seven of the defect's structures in HSE06, on the same lattice. The perfect cell's atoms moved by up to 0.05 Å, which gained 0.08 eV, and the defect's structures were given the same moves beforehand. The valence-band top and the gap of 3.92 eV are HSE06's by our DFT code for the crystal's own cell, whose atoms were relaxed likewise, but on a k-mesh and with its symmetry kept. That widened the gap by 0.07 eV.", "The study in r²SCAN has these doubts. The closed shell at a charge of −3 came out unstable beside a stable open one, from whose structure it may not have been started. So a lower form or spin of it may have been missed, and its energy and levels aren't settled. At a charge of −4 a lower form was found that couldn't be counted, so its energy and levels aren't settled. The hybrid started only from its structures, so a level beside a charge of −3 and −4 isn't settled here either.", "At each structure's end our DFT code searched for a lower electronic state, with the net spin free. The atoms were held in that search, so it can miss a state that is lower only once they have moved. For the states that count it found none more than 0.03 eV lower.", "With r²SCAN, VASP also relaxed the states that are stable or nearly so in a larger supercell, of 160 atoms whose images lie 14.4 Å apart, and corrected them likewise. That changed their energies by −0.01 eV at +1, 0.00 eV at 0, +0.15 eV at −1, +0.20 eV at −2, +0.33 eV at −3 and −0.15 eV at −4. One more state was run in that cell, but at a charge of 0, a carrier that was held in the first cell didn't stay localised there by our test, which can be too strict, so its energy is less sure. HSE06 wasn't run in that cell, and its energies at those charges are given the same changes. Any other charge takes the change of the nearest one that was repeated without a trapped carrier. Where its own electron is spread and not trapped, that state takes the change of the one without it.", "As the Fermi level rises through the gap, the defect's charge seems to go from +1 to −4. (+1/−4) isn't settled, and came out 3.75 eV above the valence-band top and 0.18 eV below the conduction-band bottom. It takes more than one electron at once (negative U), and there the charge 0 lies 0.17 eV higher by a hydrogen-like estimate, −1 lies 0.08 eV higher, −2 lies 0.13 eV higher and −3 lies 0.02 eV higher.", "Counting from the valence-band top, the study from r²SCAN's energies, in HSE06's gap of 3.85 eV on r²SCAN's structure, has (+1/−4) at 3.71 eV. Not all of that study's levels are settled.", "At a charge of +1, it has 6 O at 1.93 to 2.15 Å, where Zr had 6 O at 2.03 to 2.23 Å. At a charge of −4, with one unpaired electron and 50% of the atoms' spin on two Pb and one Ta, it has 6 O at 1.96 to 2.16 Å, where Zr had 6 O at 2.03 to 2.23 Å, and 2 O atoms have moved 0.9 to 1.1 Å off their sites.", "At a charge of −3 it can rearrange, but the best such structure that was found misses being stable by 0.02 eV where it comes nearest: it has 6 O at 1.98 to 2.25 Å, where Zr had 6 O at 2.03 to 2.23 Å, and lies 0.3 Å off the site, and one O atom has moved 0.9 Å off its site.", "The defect's own relaxation in HSE06 gained 0.02 eV at +1, 0.11 eV at 0, 0.12 eV at −1, 0.06 eV at −2, 0.06 eV at −3 and 0.07 eV at −4.", "The following capture's numbers are only for information, and aren't settled, since one of its two states isn't counted as stable. At a charge of −4 the defect can capture a hole from the valence-band top, which frees 3.73 eV. The atoms then move, by 24.9 amu^½ Å in mass-weighted distance, and give 1.43 eV to phonons, so the emission peaks at 2.30 eV. Of that relaxation, 0.23 eV is the correction for the cell's size, mostly for the ions' polarisation beyond it. The motion and its forces are only those within the cell. By the forces that set off that motion, the phonons' mean energy is 26 meV, and so the Huang–Rhys factor is 56. That makes the band 0.45 eV wide at half its height in the cold, and 0.66 eV at 300 K. The two states' parabolas cross 0.93 eV up, which is the classical barrier to capture without light. Any error in HSE06's gap passes into these energies. This capture is at the level (−3/−4), 3.73 eV above the valence-band top and 0.20 eV below the conduction-band bottom. That isn't among the levels above, since the state at a charge of −3 misses being stable by 0.02 eV where it comes nearest. In that state, it has 6 O at 1.98 to 2.25 Å, where Zr had 6 O at 2.03 to 2.23 Å, and lies 0.3 Å off the site, and one O atom has moved 0.9 Å off its site.", "At a charge of −3 and −4 at least one starting structure didn't settle, or moved atoms too far out for this cell, and is left out. Where Ta has a partly filled d or f shell, its levels are less sure, since its starting structures and spins come from semilocal functionals, and a hybrid too can misplace such a shell. At a charge of −4 the search's last stage found a form 0.5 eV lower in PBEsol. It isn't counted, since it moved atoms too far out for this cell, may have distorted the crystal as a whole, or didn't settle in r²SCAN, so such a state isn't ruled out, and the energy and levels at that charge may be off by as much. That near the conduction-band bottom, and at so high a charge, (+1/−4) may not lie in the gap at all, given the error of the correction for the cell's size. The search stops at a charge of −4, though the defect may have room for more electrons. So a level may be missing where the Fermi level is high. Runs beyond it were made, but some didn't settle or moved atoms too far out for this cell.", "In such a compound of Pb, HSE06's gap may be too wide as well as too narrow, and the levels' depths err with it.", "Only the nearest neighbours are listed, so longer bonds may be left out."], "on DD-RSH-CAM": ["Our DFT code then relaxed the perfect cell and seven of the defect's structures in DD-RSH-CAM, on the same lattice. The perfect cell's atoms moved by up to 0.17 Å, which gained 0.35 eV, and the defect's structures were given the same moves beforehand. The valence-band top and the gap of 4.42 eV are DD-RSH-CAM's by our DFT code for the crystal's own cell, whose atoms were relaxed likewise, but on a k-mesh and with its symmetry kept. That widened the gap by 0.08 eV. DD-RSH-CAM's share of exact exchange falls from 100% at short range to 18% at long range, which is the inverse of the crystal's electronic permittivity, and is half way between at 0.4 Å. Where a band edge is made of d levels whose shell isn't full, DD-RSH-CAM's gap can be far too wide: by 1 to 3 eV in the monoxides from MnO to NiO (Liu et al., 2020, J. Phys.: Condens. Matter 32, 015502). In our tests it is 0.7 eV too wide in TiO₂, whose shell is empty, and in LiCoO₂, whose cobalt has no moment, it is 6.5 eV where HSE06 gives 4.2.", "At each structure's end our DFT code searched for a lower electronic state, with the net spin free. The atoms were held in that search, so it can miss a state that is lower only once they have moved. For the states that count it found none more than 0.03 eV lower.", "With r²SCAN, VASP also relaxed the states that are stable or nearly so in a larger supercell, of 160 atoms whose images lie 14.4 Å apart, and corrected them likewise. That changed their energies by −0.01 eV at +1, 0.00 eV at 0, +0.15 eV at −1, +0.20 eV at −2, +0.33 eV at −3 and −0.15 eV at −4. One more state was run in that cell, but at a charge of 0, a carrier that was held in the first cell didn't stay localised there by our test, which can be too strict, so its energy is less sure. DD-RSH-CAM wasn't run in that cell, and its energies at those charges are given the same changes. Any other charge takes the change of the nearest one that was repeated without a trapped carrier. Where its own electron is spread and not trapped, that state takes the change of the one without it.", "Its levels in DD-RSH-CAM aren't settled, since the perfect crystal itself gains 0.34 eV in that hybrid, on r²SCAN's lattice, by the distortion that the defect sets off.", "Counting from the valence-band top, the study from r²SCAN's energies, in HSE06's gap of 3.9 eV, has (+1/−4) at 3.71 eV. That puts (+1/−4) 0.14 eV below HSE06's conduction-band bottom. Not all of that study's levels are settled.", "These further numbers aren't settled. By DD-RSH-CAM's own states, at +1, 0, −1, −2, −3 and −4, (+1/0) lies 0.38 eV below the conduction-band bottom, (0/−3) lies 0.32 eV below the conduction-band bottom and (−3/−4) lies 0.30 eV below the conduction-band bottom."]}, "run_times": ["HSE06 single point, with a search for lower states, in our DFT code (80 atoms): 17 s on one H100.", "HSE06 relaxation, with a search for lower states, in our DFT code (80 atoms): 17 s on one H200.", "HSE06 band edges of the host in our DFT code (40 atoms): 43 s on 16 vCPUs (AMD EPYC).", "HSE06 relaxation of the host's own cell in our DFT code (40 atoms): 519 s on 8 vCPUs (Intel Xeon).", "HSE06 band edges of the host in our DFT code (40 atoms): 272 s on 8 vCPUs (Intel Xeon).", "HSE06 relaxation, with a search for lower states, in our DFT code, 8 runs (80 atoms): 919 to 4,381 s each on 8 vCPUs (AMD EPYC, Intel Xeon).", "DD-RSH-CAM single point, with a search for lower states, in our DFT code (80 atoms): 790 s on 8 vCPUs (AMD EPYC).", "DD-RSH-CAM relaxation, with a search for lower states, in our DFT code, 9 runs (80 atoms): 965 to 11,743 s each on 8 vCPUs (AMD EPYC, Intel Xeon).", "DD-RSH-CAM band edges of the host in our DFT code (40 atoms): 105 s on 16 vCPUs (AMD EPYC).", "DD-RSH-CAM relaxation of the host's own cell in our DFT code (40 atoms): 431 s on 8 vCPUs (AMD EPYC).", "DD-RSH-CAM band edges of the host in our DFT code (40 atoms): 444 s on 8 vCPUs (Intel Xeon).", "HSE06 single point, with a search for lower states, in our DFT code (80 atoms): 249 s on 8 vCPUs (Intel Xeon).", "HSE06 single point of a reference in our DFT code, 2 runs (1 to 2 atoms): 27 to 41 s each on 8 vCPUs (AMD EPYC).", "r²SCAN single point, with a search for lower states, in our DFT code, 3 runs (80 atoms): 69 to 166 s each on 8 vCPUs (AMD EPYC).", "r²SCAN single point of a reference in our DFT code, 2 runs (1 to 2 atoms): 4 to 8 s each on 8 vCPUs (AMD EPYC).", "G₀W₀ of the host in our DFT code (40 atoms): 79 s on 16 vCPUs (AMD EPYC).", "G₀W₀ of a doped supercell in our DFT code, 3 runs (80 atoms): 101 to 955 s each on 16 vCPUs (AMD EPYC, Intel Xeon)."]}